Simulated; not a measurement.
{"formula": "CaPd5B2", "space_group": "Immm", "property": "optical response and colour of a metal", "method": {"name": "r²SCAN", "program": "dft", "known_error": "In our tests on 21 metals, its reflectance near 633 nm missed the measured one by 4 percentage points in the median, but by 19 to 28 in copper, TiN and AuAl₂, and in an earlier test by 38 in VN."}, "notes": ["The spectrum is that of independent particles, without local fields or spin–orbit coupling. The free electrons' damping isn't calculated, but taken as 0.1 eV. The transitions between bands are smeared by 0.1 eV, and their lifetimes, which would smooth peaks and dips, are left out.", "A reflectance is a flat surface's at normal incidence, and the colour is that of its mirror reflection in daylight. They and ε are means over polarisations. The film is free-standing and has that mean ε, and the sunlight is AM1.5G. The sphere is far smaller than the wavelength, and a value for a range is a mean over photon energy.", "The lowest plasmon is taken as the first energy at which ε₁ rises through zero with an ε₂ under 2, or under 5 if that zero is sharp."], "values": {"unscreened_plasma_energy_of_free_electrons_eV": 4.25, "least_unscreened_plasma_energy_over_polarisations_eV": 3.55, "polarisation_of_plasmon_and_onset": "along b", "lowest_plasmon_eV": null, "interband_onset_eV": null, "reflectance_percent": {"450 nm": 54, "550 nm": 59, "633 nm": 62, "650 nm": 62}, "permittivity_at_633_nm": {"ε1": -4.8, "ε2": 27}, "interband_ε2": {"0.5 eV": 22, "0.75 eV": 33, "1 eV": 34, "1.25 eV": 27, "1.5 eV": 30, "2 eV": 25, "3 eV": 11, "5 eV": 5.2}, "plasmonic_quality_−ε1/ε2_at_633_nm": 0.18, "colour_CIELAB": {"L*": 81, "a*": 1, "b*": 5, "C*": 5}, "sunlight_absorbed_by_an_opaque_piece_percent": 41, "daylight_through_a_10_nm_film_percent": 22, "width_of_hyperbolic_range_eV": 0.0, "absorption_of_a_small_sphere_in_water_um2_per_um3": {"400 to 700 nm": 17, "700 to 1350 nm": 4.3}, "mean_interband_ε2_from_800_to_2500_nm": 30}, "structure": {"cell": {"a": 3.96, "b": 6.204, "c": 9.379}, "sites": [["Ca", "2a", 0, 0, 0], ["Pd", "2d", 0.5, 0, 0.5], ["Pd", "8l", 0, 0.2145, 0.3441], ["B", "4j", 0.5, 0, 0.2749]], "relaxed_in": "r²SCAN", "starting_structure": "a guess, made by putting other elements into a known structure and scaling its cell"}, "ground_state": {"method": "r²SCAN", "program": "dft", "energy_above_hull_meV_per_atom": 106, "magnetic_order": "none"}, "notes_on_the_results": {"notes": ["The free electrons' plasma energy is 4.25 eV (3.6 along a, 5.1 along b and 3.9 along c). The plasmon is given for light polarised along b, where the crystal conducts best. That polarisation's ε₁ first rises through zero at 1.42 eV, but with an ε₂ of 16 that is too damped to count as a plasmon. That polarisation has no plasmon up to 24 eV.", "Up to 8 eV, the mean ε₂ of the transitions between bands has a local peak of 36 at 0.9 eV. For light polarised along b, the ε₂ of the transitions between bands is already over 1 at 0.3 eV, the lowest energy that is looked at, so no onset is given.", "At 633 nm, depending on the polarisation, it reflects 59% along a, 63% along b and 66% along c, a contrast of 7 points.", "The absorption of a small sphere of it in water has no strong, clear peak between 0.5 and 5 eV, but rises to 91 μm² per μm³ by 5 eV. The sphere's plasmon needs ε₁ near −3.5 and a small ε₂.", "From 5.57 eV to 7.56 eV, ε₁ is negative for one polarisation and positive for another, and that is the widest of several such stretches. But to count as hyperbolic it has to be larger in size than ε₂ in both, and no such range is 0.05 eV wide. Within that stretch it comes nearest at 6.52 eV, where ε is −0.85 + 3.6i along a, 1.1 + 4.6i along b and −0.11 + 4.1i along c."]}, "run_times": {"this_property": ["r²SCAN single point with independent-particle optics (8 atoms, 576 k-points, 288-point k-mesh for the optics, 120 bands, k·p interpolation between the k-points): 88 s on 4 vCPUs (AMD EPYC)."]}}